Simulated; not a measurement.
{"material": "amorphous Zr₀.₇La₀.₃O₁.₈₅ on Si", "family": "amorphous insulators on silicon, germanium and other cubic channels", "design": {"channel": "Si", "host": "Zr", "guest": "La", "share": 0.3, "nitrogen": 0}, "what": "one periodic stack of amorphous Zr₀.₇La₀.₃O₁.₈₅ and Si(001), with two interfaces", "formula": "La12Zr28O90Si88", "method": "A stack is periodic, with two abrupt interfaces on Si(001), and has no native oxide, interlayer, hydrogen or fixed charge. The insulator has just enough extra anions to take the electrons of the faces' cut bonds. The insulator was melted and quenched between the faces by the learned potential PET-MAD, with every mass set to 25 u, under restraints that keep the channel whole, its back bonds free of anions, the anions apart and the film unpolarised. Then r²SCAN relaxed it for up to about eight steps at one k-point, with the channel's inner planes held, and lined up the two sides by the potentials at their atoms. The insulator's edges are medians over 6 cells of the glass alone, which PET-MAD quenched and r²SCAN relaxed. They are from PBE0 with 1/ε∞ of exact exchange, in one snapshot of PET-MAD's zero-point and 300 K vibrations. The channel's edges are HSE06's at r²SCAN's lattice, with the valence edge raised as spin–orbit coupling raises r²SCAN's. The code is our DFT code, but for the channel's lattice and spin–orbit shift and the glass's ε∞, which are VASP's.", "check_against_measurements": {"summary": "This method failed its check, against internal photoemission from one group on 12 channels and photoemission from seven groups on silicon. Between channels, a change in the insulator's conduction edge over the channel's valence edge was 0.68 eV off (root mean square), where 0.5 was allowed and predicting no change gives 0.70. A change of insulator was 0.69 eV off for electrons, against 0.64, and 0.87 for holes, against 0.92. Without silica, both were about twice as far off as predicting no change. Against internal photoemission, the conduction edges of insulators other than silica lay 0.5 eV too low on silicon, on average, and 0.5 eV too high on germanium. Barriers for holes were 0.7 eV too high on average, and Al₂O₃'s and HfO₂'s on silicon 0.9 to 2.3 eV too high. Nine of the alloy channels weren't compared, SiGe among them. The channel's gap, which the barrier for electrons subtracts, is unchecked, as are the density, the permittivity and the bonds.", "properties": {}}, "caveats": ["The potential feels no long-range field, and it sets where the ions near the interface end up, and so the interface's dipole. Melting eight pairs again in r²SCAN moved their mean barriers by up to 0.7 eV, and the standard errors leave that out.", "A stack has a gap if r²SCAN gives it over 0.3 eV at its one k-point. The others are averaged in, and the mean is unsound if they are the majority.", "By our own rule, a cell is partly crystallised if its cations' strongest Bragg peak is over half a perfect crystal's. Glassy ones have 0.15 to 0.4 of it, and some lie between.", "The hybrid's gaps of these glasses can miss those of real films by about 2 eV either way. Silica's is 9.9 eV against a measured 8.9 (Afanas'ev and Stesmans, 2000)."], "why_null": "On silicon, melts by this potential put the conduction edges of Al₂O₃, AlN and ZrO₂ 0.9 to 1.7 eV below those from internal photoemission, so such melts' barriers are left null where the cations are mostly Al or mostly Zr.", "against_photoemission": "This very pair wasn't compared. In the check's ZrO₂ on Si, the insulator's conduction edge over the channel's valence edge is 0.57 eV below the median of 3 series of measurements (whose values span 1.0 eV), and the barrier for holes is 0.30 eV above the median of 3 series of measurements (whose values span 0.6 eV). This design may miss by another amount.", "this_stack": {"electron_barrier_ev": null, "hole_barrier_ev": null, "r2scan_gap_at_one_k_point_ev": 1.235}, "mean_of_all_stacks": {"electron_barrier_ev": null, "hole_barrier_ev": null, "percent_with_a_gap": 80.0}, "partly_crystallised": false, "strongest_bragg_peak_of_the_cations": 0.289, "mean_atom_of_the_channel_faces": {"bonds_to_insulator_anions": 2.0, "bonds_to_insulator_cations": 0.0, "bonds_along_the_face": 0.0, "share_with_under_four_bonds": 0.0}, "largest_force_left_ev_angstrom": 0.06, "quench_ps": 13.8, "structure_from_learned_potential": {"lattice_angstrom": [[10.88, 0.0, 0.0], [0.0, 10.88, 0.0], [0.0, 0.0, 31.932]], "sites_fractional": [["Si", 0.966, 0.9742, 0.4231], ["Si", 0.2587, 0.2688, 0.4291], ["Si", 0.9743, 0.4839, 0.4246], ["Si", 0.2745, 0.7752, 0.4229], ["Si", 0.4686, 0.9951, 0.4255], ["Si", 0.7684, 0.2713, 0.4302], ["Si", 0.4762, 0.4675, 0.4326], ["Si", 0.7635, 0.7598, 0.4199], ["Si", 0.1233, 0.3776, 0.385], ["Si", 0.3652, 0.1329, 0.3827], ["Si", 0.1219, 0.8751, 0.3833], ["Si", 0.3807, 0.6207, 0.3867], ["Si", 0.6212, 0.3711, 0.3872], ["Si", 0.8676, 0.1274, 0.3844], ["Si", 0.6197, 0.8832, 0.3851], ["Si", 0.876, 0.6238, 0.3794], ["Si", 0.0011, 0.2485, 0.342], ["Si", 0.2457, 0.0023, 0.3406], ["Si", 0.0021, 0.7499, 0.3394], ["Si", 0.2506, 0.5016, 0.3423], ["Si", 0.5, 0.2502, 0.3415], ["Si", 0.7467, 0.0014, 0.341], ["Si", 0.5016, 0.7486, 0.3423], ["Si", 0.7433, 0.4968, 0.3412], ["Si", 0.125, 0.125, 0.2981], ["Si", 0.375, 0.375, 0.2981], ["Si", 0.125, 0.625, 0.2981], ["Si", 0.375, 0.875, 0.2981], ["Si", 0.625, 0.125, 0.2981], ["Si", 0.875, 0.375, 0.2981], ["Si", 0.625, 0.625, 0.2981], ["Si", 0.875, 0.875, 0.2981], ["Si", 0.0, 0.0, 0.2555], ["Si", 0.25, 0.25, 0.2555], ["Si", 0.0, 0.5, 0.2555], ["Si", 0.25, 0.75, 0.2555], ["Si", 0.5, 0.0, 0.2555], ["Si", 0.75, 0.25, 0.2555], ["Si", 0.5, 0.5, 0.2555], ["Si", 0.75, 0.75, 0.2555], ["Si", 0.125, 0.375, 0.2129], ["Si", 0.375, 0.125, 0.2129], ["Si", 0.125, 0.875, 0.2129], ["Si", 0.375, 0.625, 0.2129], ["Si", 0.625, 0.375, 0.2129], ["Si", 0.875, 0.125, 0.2129], ["Si", 0.625, 0.875, 0.2129], ["Si", 0.875, 0.625, 0.2129], ["Si", 0.0, 0.25, 0.1704], ["Si", 0.25, 0.0, 0.1704], ["Si", 0.0, 0.75, 0.1704], ["Si", 0.25, 0.5, 0.1704], ["Si", 0.5, 0.25, 0.1704], ["Si", 0.75, 0.0, 0.1704], ["Si", 0.5, 0.75, 0.1704], ["Si", 0.75, 0.5, 0.1704], ["Si", 0.125, 0.125, 0.1278], ["Si", 0.375, 0.375, 0.1278], ["Si", 0.125, 0.625, 0.1278], ["Si", 0.375, 0.875, 0.1278], ["Si", 0.625, 0.125, 0.1278], ["Si", 0.875, 0.375, 0.1278], ["Si", 0.625, 0.625, 0.1278], ["Si", 0.875, 0.875, 0.1278], ["Si", 0.0035, 0.9963, 0.0847], ["Si", 0.252, 0.2493, 0.0826], ["Si", 0.9946, 0.5065, 0.0839], ["Si", 0.2539, 0.747, 0.0864], ["Si", 0.4937, 0.0053, 0.0857], ["Si", 0.7543, 0.2434, 0.0854], ["Si", 0.5045, 0.4949, 0.0844], ["Si", 0.7532, 0.7454, 0.0829], ["Si", 0.1237, 0.382, 0.0435], ["Si", 0.3787, 0.1259, 0.0369], ["Si", 0.1314, 0.8701, 0.0434], ["Si", 0.3793, 0.6235, 0.0437], ["Si", 0.6309, 0.3662, 0.0424], ["Si", 0.8763, 0.1145, 0.0415], ["Si", 0.6182, 0.8755, 0.0467], ["Si", 0.8745, 0.6248, 0.0342], ["Si", 0.9859, 0.2645, 0.0038], ["Si", 0.2761, 0.9672, 0.9994], ["Si", 0.0313, 0.7381, 0.9959], ["Si", 0.2344, 0.5254, 0.0014], ["Si", 0.5331, 0.2276, 0.9946], ["Si", 0.7249, 0.0035, 0.002], ["Si", 0.4874, 0.7652, 0.002], ["Si", 0.7689, 0.4613, 0.9952], ["O", 0.753, 0.2016, 0.7316], ["La", 0.3996, 0.7982, 0.7735], ["Zr", 0.214, 0.5529, 0.5966], ["O", 0.2142, 0.6997, 0.7847], ["O", 0.2738, 0.4404, 0.7874], ["O", 0.9672, 0.0093, 0.5499], ["O", 0.863, 0.865, 0.4423], ["O", 0.6428, 0.1222, 0.9836], ["O", 0.0382, 0.5598, 0.563], ["O", 0.7043, 0.1008, 0.8561], ["O", 0.1142, 0.4026, 0.6181], ["O", 0.8721, 0.3494, 0.879], ["O", 0.6099, 0.9996, 0.7779], ["O", 0.7244, 0.997, 0.5298], ["O", 0.1337, 0.2099, 0.7518], ["O", 0.5558, 0.5809, 0.5577], ["O", 0.8794, 0.7231, 0.7395], ["O", 0.7132, 0.6773, 0.4579], ["La", 0.496, 0.4952, 0.9196], ["O", 0.531, 0.4994, 0.4802], ["Zr", 0.0043, 0.7494, 0.89], ["O", 0.0411, 0.9419, 0.6469], ["O", 0.0204, 0.5437, 0.4677], ["O", 0.5736, 0.43, 0.85], ["Zr", 0.6676, 0.7656, 0.6671], ["O", 0.0957, 0.4586, 0.8524], ["La", 0.1252, 0.8718, 0.5824], ["Zr", 0.3987, 0.0726, 0.5245], ["La", 0.1569, 0.3735, 0.9122], ["O", 0.0353, 0.5622, 0.7111], ["O", 0.3713, 0.2553, 0.5393], ["O", 0.2319, 0.708, 0.5596], ["Zr", 0.4378, 0.3765, 0.8091], ["Zr", 0.9628, 0.4115, 0.583], ["La", 0.5215, 0.1309, 0.7265], ["O", 0.3657, 0.3678, 0.4465], ["O", 0.0643, 0.2128, 0.9642], ["Zr", 0.9396, 0.2138, 0.7575], ["O", 0.4905, 0.3343, 0.7461], ["O", 0.9201, 0.5963, 0.9008], ["O", 0.7337, 0.767, 0.538], ["Zr", 0.0435, 0.7997, 0.7781], ["O", 0.1303, 0.6259, 0.9853], ["O", 0.0589, 0.9442, 0.8719], ["O", 0.722, 0.9291, 0.7032], ["Zr", 0.7774, 0.3006, 0.6796], ["O", 0.9415, 0.3419, 0.7067], ["O", 0.872, 0.3795, 0.437], ["Zr", 0.686, 0.5983, 0.5148], ["O", 0.8947, 0.0947, 0.9104], ["O", 0.2198, 0.7227, 0.4656], ["O", 0.1873, 0.6934, 0.8879], ["O", 0.1401, 0.9514, 0.7818], ["Zr", 0.015, 0.7209, 0.6787], ["O", 0.3778, 0.4574, 0.5976], ["La", 0.1838, 0.0293, 0.7078], ["O", 0.9595, 0.0621, 0.7168], ["O", 0.5552, 0.9189, 0.8911], ["Zr", 0.8736, 0.0164, 0.8506], ["O", 0.5048, 0.5499, 0.777], ["Zr", 0.0727, 0.06, 0.923], ["Zr", 0.6811, 0.8101, 0.9148], ["La", 0.7386, 0.2492, 0.9142], ["O", 0.1905, 0.2035, 0.469], ["O", 0.9391, 0.3952, 0.7862], ["O", 0.5926, 0.344, 0.6572], ["Zr", 0.6468, 0.4739, 0.6053], ["O", 0.403, 0.6689, 0.8467], ["O", 0.0123, 0.6793, 0.8272], ["Zr", 0.1278, 0.6341, 0.5091], ["O", 0.3721, 0.8831, 0.4354], ["O", 0.7492, 0.91, 0.9637], ["O", 0.3755, 0.9775, 0.7364], ["O", 0.8195, 0.4126, 0.6248], ["Zr", 0.6131, 0.609, 0.8267], ["O", 0.3648, 0.5053, 0.6925], ["Zr", 0.8775, 0.5194, 0.7449], ["O", 0.6065, 0.5959, 0.6515], ["Zr", 0.8729, 0.8937, 0.5124], ["O", 0.9728, 0.2667, 0.5429], ["O", 0.2513, 0.4942, 0.5278], ["O", 0.0092, 0.8136, 0.9525], ["O", 0.7822, 0.5706, 0.8036], ["O", 0.009, 0.7794, 0.5249], ["O", 0.8761, 0.3537, 0.9834], ["La", 0.2014, 0.1109, 0.8188], ["O", 0.4871, 0.0683, 0.4695], ["La", 0.3523, 0.8264, 0.8969], ["O", 0.589, 0.8647, 0.6234], ["O", 0.7294, 0.4699, 0.7142], ["La", 0.1965, 0.4058, 0.7199], ["O", 0.1665, 0.1739, 0.8879], ["O", 0.5387, 0.7181, 0.9567], ["O", 0.3323, 0.4289, 0.8679], ["Zr", 0.0764, 0.1349, 0.5153], ["O", 0.4373, 0.89, 0.5352], ["O", 0.7832, 0.4823, 0.5493], ["Zr", 0.4204, 0.4317, 0.5344], ["O", 0.6959, 0.4695, 0.9517], ["O", 0.2989, 0.4721, 0.9594], ["La", 0.7325, 0.2, 0.5459], ["Zr", 0.2301, 0.5819, 0.8341], ["O", 0.3803, 0.863, 0.9857], ["O", 0.5791, 0.3373, 0.5696], ["Zr", 0.5943, 0.8955, 0.5623], ["Zr", 0.5312, 0.4992, 0.7141], ["O", 0.8058, 0.1452, 0.6404], ["O", 0.8501, 0.7862, 0.6525], ["O", 0.3382, 0.177, 0.6785], ["O", 0.9925, 0.0236, 0.4711], ["O", 0.2253, 0.9904, 0.9521], ["Zr", 0.9149, 0.4941, 0.8471], ["O", 0.597, 0.7277, 0.7247], ["O", 0.8747, 0.9015, 0.7962], ["O", 0.216, 0.05, 0.544], ["O", 0.8307, 0.8435, 0.8798], ["O", 0.9671, 0.1377, 0.8151], ["Zr", 0.5411, 0.0297, 0.8344], ["Zr", 0.7268, 0.8448, 0.7624], ["O", 0.6097, 0.7891, 0.8085], ["O", 0.7282, 0.2265, 0.4761], ["O", 0.1379, 0.6853, 0.6349], ["O", 0.3695, 0.9437, 0.8356], ["O", 0.1104, 0.8173, 0.7173], ["O", 0.5312, 0.0842, 0.5699], ["Zr", 0.8725, 0.9961, 0.6685], ["La", 0.4186, 0.2523, 0.6193], ["O", 0.6391, 0.6485, 0.8874], ["O", 0.4431, 0.1841, 0.817], ["O", 0.5114, 0.2863, 0.9487]]}, "structure_after_r2scan": {"lattice_angstrom": [[10.88, 0.0, 0.0], [0.0, 10.88, 0.0], [0.0, 0.0, 31.932]], "sites_fractional": [["Si", 0.9664, 0.9762, 0.4234], ["Si", 0.261, 0.2672, 0.4287], ["Si", 0.9746, 0.4845, 0.4243], ["Si", 0.2747, 0.7765, 0.4232], ["Si", 0.4701, 0.9943, 0.4242], ["Si", 0.7686, 0.273, 0.4288], ["Si", 0.4761, 0.469, 0.4318], ["Si", 0.7652, 0.7609, 0.4194], ["Si", 0.1235, 0.3771, 0.3855], ["Si", 0.3668, 0.1324, 0.3821], ["Si", 0.1221, 0.876, 0.3838], ["Si", 0.3798, 0.6219, 0.3869], ["Si", 0.6211, 0.373, 0.3867], ["Si", 0.8683, 0.1278, 0.3841], ["Si", 0.6206, 0.8825, 0.3849], ["Si", 0.8774, 0.625, 0.3792], ["Si", 0.0018, 0.249, 0.3417], ["Si", 0.2459, 0.0021, 0.3404], ["Si", 0.0031, 0.751, 0.3393], ["Si", 0.2507, 0.5012, 0.3423], ["Si", 0.5005, 0.251, 0.3409], ["Si", 0.7474, 0.0011, 0.3407], ["Si", 0.5015, 0.7484, 0.342], ["Si", 0.7442, 0.4978, 0.3409], ["Si", 0.125, 0.125, 0.2981], ["Si", 0.375, 0.375, 0.2981], ["Si", 0.125, 0.625, 0.2981], ["Si", 0.375, 0.875, 0.2981], ["Si", 0.625, 0.125, 0.2981], ["Si", 0.875, 0.375, 0.2981], ["Si", 0.625, 0.625, 0.2981], ["Si", 0.875, 0.875, 0.2981], ["Si", 0.0, 0.0, 0.2555], ["Si", 0.25, 0.25, 0.2555], ["Si", 0.0, 0.5, 0.2555], ["Si", 0.25, 0.75, 0.2555], ["Si", 0.5, 0.0, 0.2555], ["Si", 0.75, 0.25, 0.2555], ["Si", 0.5, 0.5, 0.2555], ["Si", 0.75, 0.75, 0.2555], ["Si", 0.125, 0.375, 0.2129], ["Si", 0.375, 0.125, 0.2129], ["Si", 0.125, 0.875, 0.2129], ["Si", 0.375, 0.625, 0.2129], ["Si", 0.625, 0.375, 0.2129], ["Si", 0.875, 0.125, 0.2129], ["Si", 0.625, 0.875, 0.2129], ["Si", 0.875, 0.625, 0.2129], ["Si", 0.0, 0.25, 0.1704], ["Si", 0.25, 0.0, 0.1704], ["Si", 0.0, 0.75, 0.1704], ["Si", 0.25, 0.5, 0.1704], ["Si", 0.5, 0.25, 0.1704], ["Si", 0.75, 0.0, 0.1704], ["Si", 0.5, 0.75, 0.1704], ["Si", 0.75, 0.5, 0.1704], ["Si", 0.125, 0.125, 0.1278], ["Si", 0.375, 0.375, 0.1278], ["Si", 0.125, 0.625, 0.1278], ["Si", 0.375, 0.875, 0.1278], ["Si", 0.625, 0.125, 0.1278], ["Si", 0.875, 0.375, 0.1278], ["Si", 0.625, 0.625, 0.1278], ["Si", 0.875, 0.875, 0.1278], ["Si", 0.0033, 0.9967, 0.085], ["Si", 0.2527, 0.2488, 0.0831], ["Si", 0.9963, 0.5054, 0.0842], ["Si", 0.2536, 0.7482, 0.0868], ["Si", 0.4943, 0.0047, 0.0856], ["Si", 0.7548, 0.2432, 0.0854], ["Si", 0.5056, 0.4945, 0.085], ["Si", 0.7536, 0.7453, 0.0834], ["Si", 0.1275, 0.3824, 0.0438], ["Si", 0.3783, 0.1269, 0.0369], ["Si", 0.1299, 0.8702, 0.0438], ["Si", 0.3824, 0.6259, 0.045], ["Si", 0.6312, 0.3668, 0.0428], ["Si", 0.8789, 0.1161, 0.0412], ["Si", 0.6205, 0.8755, 0.0469], ["Si", 0.8758, 0.6248, 0.0352], ["Si", 0.9897, 0.2673, 0.0037], ["Si", 0.2744, 0.9675, 0.0005], ["Si", 0.0324, 0.7349, 0.997], ["Si", 0.2391, 0.528, 0.0031], ["Si", 0.5341, 0.229, 0.9953], ["Si", 0.7263, 0.0052, 0.0026], ["Si", 0.4876, 0.7677, 0.0025], ["Si", 0.7714, 0.4625, 0.9969], ["O", 0.7579, 0.21, 0.7323], ["La", 0.3974, 0.8059, 0.7758], ["Zr", 0.21, 0.5527, 0.5973], ["O", 0.213, 0.696, 0.7818], ["O", 0.2719, 0.4437, 0.7909], ["O", 0.9748, 0.0098, 0.5499], ["O", 0.8636, 0.8671, 0.4421], ["O", 0.6424, 0.1226, 0.9846], ["O", 0.0376, 0.5591, 0.5628], ["O", 0.7069, 0.1069, 0.8572], ["O", 0.1097, 0.4029, 0.6184], ["O", 0.8575, 0.3544, 0.8746], ["O", 0.6072, 0.0083, 0.7802], ["O", 0.7329, 0.0012, 0.5336], ["O", 0.1362, 0.2173, 0.749], ["O", 0.5537, 0.5844, 0.5574], ["O", 0.8701, 0.733, 0.7396], ["O", 0.7166, 0.6778, 0.4575], ["La", 0.5041, 0.501, 0.921], ["O", 0.5301, 0.5022, 0.4796], ["Zr", 0.0028, 0.7565, 0.8903], ["O", 0.0361, 0.9368, 0.6458], ["O", 0.0209, 0.5443, 0.4675], ["O", 0.5743, 0.4362, 0.8505], ["Zr", 0.6574, 0.7738, 0.6678], ["O", 0.0974, 0.466, 0.8572], ["La", 0.1321, 0.8761, 0.5819], ["Zr", 0.3986, 0.077, 0.5217], ["La", 0.177, 0.3743, 0.9132], ["O", 0.0273, 0.5788, 0.7113], ["O", 0.3762, 0.26, 0.5375], ["O", 0.2314, 0.7075, 0.5601], ["Zr", 0.4376, 0.3811, 0.8111], ["Zr", 0.9583, 0.4138, 0.5835], ["La", 0.5228, 0.1236, 0.7237], ["O", 0.3668, 0.3684, 0.4455], ["O", 0.0683, 0.2191, 0.9634], ["Zr", 0.9427, 0.2222, 0.7567], ["O", 0.4831, 0.3239, 0.7468], ["O", 0.91, 0.6067, 0.8986], ["O", 0.7294, 0.7717, 0.5369], ["Zr", 0.0402, 0.8016, 0.777], ["O", 0.1331, 0.6249, 0.9862], ["O", 0.0576, 0.9492, 0.8722], ["O", 0.7198, 0.9457, 0.7025], ["Zr", 0.777, 0.3098, 0.6802], ["O", 0.9399, 0.3543, 0.7062], ["O", 0.8718, 0.3808, 0.4369], ["Zr", 0.6847, 0.602, 0.5143], ["O", 0.8997, 0.1035, 0.9099], ["O", 0.221, 0.7248, 0.4663], ["O", 0.188, 0.7026, 0.8887], ["O", 0.1358, 0.9508, 0.7831], ["Zr", 0.0101, 0.735, 0.6765], ["O", 0.3755, 0.459, 0.5972], ["La", 0.1843, 0.0338, 0.7069], ["O", 0.9613, 0.0728, 0.7144], ["O", 0.5578, 0.9259, 0.8921], ["Zr", 0.8768, 0.0244, 0.8502], ["O", 0.5095, 0.5446, 0.7755], ["Zr", 0.0779, 0.0675, 0.9219], ["Zr", 0.6832, 0.8148, 0.9148], ["La", 0.7413, 0.2518, 0.9156], ["O", 0.1981, 0.1988, 0.4693], ["O", 0.955, 0.4099, 0.784], ["O", 0.5872, 0.3475, 0.6598], ["Zr", 0.6431, 0.4823, 0.6055], ["O", 0.3996, 0.6789, 0.8435], ["O", 0.0183, 0.6838, 0.8272], ["Zr", 0.1268, 0.6352, 0.509], ["O", 0.3721, 0.885, 0.4359], ["O", 0.7523, 0.9146, 0.9637], ["O", 0.3635, 0.0005, 0.7457], ["O", 0.8152, 0.4235, 0.6258], ["Zr", 0.6137, 0.6116, 0.8258], ["O", 0.3557, 0.4968, 0.6925], ["Zr", 0.8717, 0.5304, 0.7449], ["O", 0.6024, 0.6015, 0.6526], ["Zr", 0.8756, 0.896, 0.5126], ["O", 0.9697, 0.2674, 0.5438], ["O", 0.2494, 0.4948, 0.5273], ["O", 0.0063, 0.8067, 0.9534], ["O", 0.7836, 0.5722, 0.8039], ["O", 0.0083, 0.7792, 0.5256], ["O", 0.8783, 0.356, 0.9842], ["La", 0.2101, 0.1116, 0.8167], ["O", 0.4928, 0.0688, 0.4679], ["La", 0.3543, 0.8309, 0.8982], ["O", 0.5823, 0.871, 0.6228], ["O", 0.7233, 0.4756, 0.7152], ["La", 0.1807, 0.4273, 0.7253], ["O", 0.1766, 0.1758, 0.8866], ["O", 0.5371, 0.7221, 0.9566], ["O", 0.338, 0.4401, 0.8695], ["Zr", 0.0774, 0.1379, 0.516], ["O", 0.4361, 0.896, 0.534], ["O", 0.7813, 0.4865, 0.5496], ["Zr", 0.4187, 0.4372, 0.534], ["O", 0.6997, 0.4749, 0.9531], ["O", 0.3088, 0.4784, 0.9614], ["La", 0.7319, 0.208, 0.544], ["Zr", 0.2273, 0.5911, 0.8348], ["O", 0.3795, 0.8646, 0.9869], ["O", 0.581, 0.341, 0.5714], ["Zr", 0.593, 0.9015, 0.5619], ["Zr", 0.5225, 0.4805, 0.7134], ["O", 0.8048, 0.1561, 0.64], ["O", 0.8402, 0.7933, 0.6528], ["O", 0.3558, 0.1391, 0.6711], ["O", 0.9927, 0.0263, 0.4715], ["O", 0.2227, 0.9904, 0.9532], ["Zr", 0.9178, 0.4983, 0.8468], ["O", 0.5813, 0.7605, 0.7245], ["O", 0.8747, 0.9092, 0.7962], ["O", 0.219, 0.0568, 0.5451], ["O", 0.8307, 0.8527, 0.8797], ["O", 0.9679, 0.1467, 0.8138], ["Zr", 0.5409, 0.0414, 0.8369], ["Zr", 0.7243, 0.8588, 0.7622], ["O", 0.6138, 0.7896, 0.8072], ["O", 0.7261, 0.2282, 0.4745], ["O", 0.1355, 0.6863, 0.6351], ["O", 0.3704, 0.9512, 0.8379], ["O", 0.108, 0.8253, 0.7165], ["O", 0.5307, 0.0891, 0.5676], ["Zr", 0.8693, 0.0049, 0.6673], ["La", 0.4211, 0.2484, 0.6168], ["O", 0.634, 0.6565, 0.8863], ["O", 0.4402, 0.1939, 0.8239], ["O", 0.5136, 0.288, 0.9492]]}, "definitions": "The barrier for holes is the channel's valence edge less the insulator's, and that for electrons is the insulator's conduction edge less the channel's. By our own rule, the glass's valence edge passes over one filled level for every 20 anions, which in oxides usually puts it 0.2 to 0.7 eV under the highest, and with nitrogen can put it further. Its conduction edge passes over up to as many empty levels that are spread over fewer than ten atoms.", "run_times": ["r²SCAN and HSE06 on the channel's crystal in our DFT code (8 atoms): 26 s on 16 vCPUs (Intel Xeon).", "melt, quench and vibrations of the glass with PET-MAD, 6 runs (97 atoms): 1,274 to 2,112 s each on 4 vCPUs (AMD EPYC, Intel Xeon).", "r²SCAN relaxation of the glass in our DFT code, 6 runs (97 atoms): 145 to 419 s each on 16 vCPUs (AMD EPYC).", "levels of the glass in our DFT code, once with HSE06 and twice with dielectric-dependent PBE0, 6 runs (97 atoms): 240 to 477 s each on 16 vCPUs (AMD EPYC, Intel Xeon).", "melt and quench of the insulator on the channel with PET-MAD, 10 runs (218 atoms): 539 to 1,096 s each on 16 vCPUs (AMD EPYC, Intel Xeon).", "r²SCAN relaxation of the stack in our DFT code, 10 runs (218 atoms): 180 to 417 s each on 16 vCPUs (AMD EPYC, Intel Xeon)."]}